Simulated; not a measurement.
{"formula": "PtGaO4", "space_group": "I4_1md", "property": "relaxed structure and formation energy", "method": {"name": "r²SCAN", "program": "our DFT code", "known_error": "On oxides and halides in our tests, it missed measured formation enthalpies by 0.07 eV per atom and volumes by 1% on average. Its competing phases and elements may have used one too. Put on one zero, their energies agreed within 0.13 meV per atom in nine of ten, but about one magnetic run in fifty ended in another state."}, "notes": ["A learned potential took the relaxation's first steps, and DFT finished it. No distortion of lower symmetry was looked for, except any that an order of spins or orbitals brings, so the crystal may be unstable against one.", "The values with spin–orbit coupling rest on a further run, with no atom moved and the spins started along c. All the others leave it out. In our tests on six compounds, our DFT code and VASP differed by 0.01 eV per atom on average in the coupling's effect on the formation energy.", "The hull is built from a list of measured and predicted phases of these elements, in the same method. Most of those were relaxed by a learned potential and then loosely by DFT, which in a few left the potential's cell as it was.", "In our tests the cohesive energies of 22 transition metals missed by 0.4 eV per atom on average, and a compound carries its elements' errors in proportion.", "The states at the Fermi level are averaged over about 0.1 eV.", "A label such as O1 counts that element's sites, in the structure's order.", "The formation energy is relative to fcc Pt, α-Ga and O₂ molecules.", "Our list of phases has no other structure of this formula, so none was compared.", "Without a U, r²SCAN can turn an insulating oxide or halide with moments into a metal.", "r²SCAN can give a metal moments that are too large, or that the real one lacks, and can choose the wrong order."], "structure": {"cell": {"a": 6.37, "c": 6.157}, "sites": [["Pt", "4a", 0, 0, 0], ["Ga", "4a", 0, 0, 0.4854], ["O", "8b", 0, 0.3043, 0.4951], ["O", "8b", 0, 0.3068, 0.9935]], "relaxed_in": "r²SCAN", "before_relaxation": {"source": "a calculated one from the Alexandria database", "space_group": "I4_1md", "cell": {"a": 6.46, "c": 6.246}, "sites": [["Pt", "4a", 0, 0, 0], ["Ga", "4a", 0, 0, 0.4848], ["O", "8b", 0, 0.3044, 0.4955], ["O", "8b", 0, 0.3074, 0.9936]]}}, "values": {"formation_energy_eV_per_atom": -1.15, "energy_above_hull_meV_per_atom": 34, "cohesive_energy_eV_per_atom": 4.46, "band_gap_eV": 0.0, "states_at_fermi_level_per_eV_per_atom": 0.14, "unenhanced_sommerfeld_coefficient_mJ_per_K2_per_mol_of_atoms": 0.34, "density_g_per_cm3": 8.74, "volume_Å3_per_atom": 10.41, "magnetic_order": "ferromagnetic", "kind_of_order_is_decided_in_this_method": true, "net_moment_μB_per_formula_unit": 1.0, "formation_energy_with_spin_orbit_eV_per_atom": -1.17, "band_gap_with_spin_orbit_eV": 0.0, "states_at_fermi_level_with_spin_orbit_per_eV_per_atom": 0.2, "dimensions_of_bonding": 3, "is_polar": true, "nearest_neighbours_Å": {"Ga–O": 1.94, "Pt–O": 1.95}, "neighbours": {"Pt": "6 O (2 at 1.95, 2 at 1.96 and 2 at 2.00 Å) [PtO₆ octahedron, angles 76 to 103°]", "Ga": "6 O (4 at 1.94 and 2 at 2.01 Å) [GaO₆ octahedron, angles 76 to 102°]", "O1": "2 Ga at 1.94 Å and 1 Pt at 1.96 Å", "O2": "2 Pt at 1.95 and 2.00 Å and 1 Ga at 2.01 Å"}, "shortest_distances_of_other_pairs_Å": {"Pt–Ga": 2.99, "Pt–Pt": 3.54, "Ga–Ga": 3.54}, "lowest_mixture_of_other_formulas": [{"formula": "PtO2", "space_group": "Pnnm", "share_of_atoms": 0.5, "formation_energy_eV_per_atom": -0.625, "structure_is_from": "the Materials Project"}, {"formula": "Ga2O3", "space_group": "C2/m", "share_of_atoms": 0.417, "formation_energy_eV_per_atom": -2.087, "structure_is_from": "the Materials Project"}, {"formula": "O2", "space_group": "C2/m", "share_of_atoms": 0.083, "formation_energy_eV_per_atom": -0.028, "structure_is_from": "the Materials Project"}], "energy_above_that_mixture_meV_per_atom": 34}, "notes_on_the_results": {"notes": ["Through its 6 O, Pt shares edges with 2 Ga, and corners with 4 Pt (Pt–O–Pt 127°) and 4 Ga. Through its 6 O, Ga shares edges with 2 Pt, and corners with 4 Pt and 4 Ga (Ga–O–Ga 132°).", "The relaxed crystal is itself among the listed phases, one from Alexandria.", "It has no gap, as the valence and conduction bands overlap, by at least 0.21 eV.", "With spin–orbit coupling it has no gap, as the valence and conduction bands, of both spins together, overlap by at least 0.21 eV. Without it there is none, as they overlap by at least 0.21 eV. The two overlaps come from different k-points, so a change in them needn't all be the coupling's."]}, "run_times": {"relaxation_and_ground_state": ["The learned potential PET-MAD, first guess at the structure, which DFT may not use (12 atoms): 13 s on 4 vCPUs (Intel Xeon).", "Our DFT code, r²SCAN single point, 10 runs: from 9 s (12 atoms, 6×6×6 k-mesh, light settings) to 4.3 min (24 atoms, 384 k-points, spin-polarised) on 4 vCPUs, summing to 8.6 min.", "Our DFT code, r²SCAN single point, 3 runs (24 atoms, 108 k-points, spin-polarised, light settings): 9 to 27 s each on 16 vCPUs, summing to 59 s.", "Our DFT code, r²SCAN relaxation (12 atoms, 7×7×7 k-mesh, spin-polarised, 5 steps): 53 s on 4 vCPUs (Intel Xeon Platinum 8488C).", "Our DFT code, r²SCAN relaxation, 3 runs (spin-polarised): from 5 s (24 atoms, 144 k-points, 5 steps) to 7 s (48 atoms, 72 k-points, 5 steps) on one H100 GPU, summing to 17 s.", "Our DFT code, r²SCAN relaxation (48 atoms, 72 k-points, spin-polarised, 6 steps): 81 s on 16 vCPUs (AMD EPYC).", "Our DFT code, r²SCAN single point with band energies, 3 runs (12 atoms, 768 k-points, spin-polarised): from 14 s (bands at 24 k-points) to 3.2 min (bands at 572 k-points) on 16 vCPUs, summing to 3.8 min.", "Our DFT code, r²SCAN single point with band energies (12 atoms, 768 k-points, bands at 11 k-points, spin-polarised): 60 s on 4 vCPUs (Intel Xeon Platinum 8488C).", "Our DFT code, r²SCAN single point with density of states (12 atoms, 192 k-points, 1,536-point k-mesh for the density of states, spin-polarised): 46 s on 4 vCPUs (Intel Xeon 6975P-C).", "Our DFT code, r²SCAN+SOC single point with density of states (12 atoms, 192 k-points, 1,536-point k-mesh for the density of states): 61 s on 16 vCPUs (AMD EPYC).", "Our DFT code, r²SCAN+SOC single point with band energies (12 atoms, 192 k-points, bands at 17 k-points): 2.5 min on 4 vCPUs (Intel Xeon Platinum 8488C).", "Together these used 2.8 vCPU-hours and 17 s of an H100."]}}